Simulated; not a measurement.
{"formula": "BaMgGaGe2", "space_group": "I-4m2", "property": "electric field gradients and quadrupole couplings", "method": {"name": "r²SCAN", "program": "dft", "known_error": "In our tests on 74 crystals, 83 quadrupole couplings of various elements lay typically 10% from the measured ones, and within 25% four times in five, though small ones can be far off."}, "notes": ["The gradients are for atoms at rest. Vzz is the tensor's principal value of largest size. A coupling is the size of eQVzz/h, for the isotope's tabulated quadrupole moment Q (Stone, IAEA, INDC(NDS)-0833, 2021)."], "caution": "Some of these results are doubtful; see the notes after them.", "structure": {"cell": {"a": 4.444, "c": 12.111}, "sites": [["Ba", "2a", 0, 0, 0], ["Mg", "2c", 0, 0.5, 0.25], ["Ga", "2d", 0, 0.5, 0.75], ["Ge", "4e", 0, 0, 0.3797]], "relaxed_in": "r²SCAN", "starting_structure": "a calculated one from the Alexandria database"}, "values": {"sites": {"Ba": {"Vzz_1e21_V_per_m2": 5.54, "asymmetry": 0.0, "isotope": "137Ba", "quadrupole_coupling_size_MHz": 31.6, "highest_NQR_line_MHz": 15.8}, "Mg": {"Vzz_1e21_V_per_m2": -0.49, "asymmetry": 0.0, "isotope": "25Mg", "quadrupole_coupling_size_MHz": 2.33, "highest_NQR_line_MHz": 0.7}, "Ga": {"Vzz_1e21_V_per_m2": 1.13, "asymmetry": 0.0, "Vzz_axis": "along c", "isotope": "69Ga", "quadrupole_coupling_size_MHz": 4.69, "highest_NQR_line_MHz": 2.34}, "Ge": {"Vzz_1e21_V_per_m2": -15.1, "asymmetry": 0.38, "isotope": "73Ge", "quadrupole_coupling_size_MHz": 71.5, "highest_NQR_line_MHz": 11.8}}}, "ground_state": {"method": "r²SCAN", "program": "dft", "energy_above_hull_meV_per_atom": 50, "magnetic_order": "none"}, "notes_on_the_results": {"notes": ["By Löwdin's projections, Ga's p orbital along the axis of Vzz holds 0.67 electrons, and the two across it 0.77 each on average. These counts move charge from anions to cations, so they compare only between sites with like neighbours, and to about 0.03 electron. In our tests an imbalance of under 0.2 electron followed the gradient poorly.", "At Ba, Mg and Ge, a coarser mesh of k-points may change the gradient by up to a quarter, or by 0.04 × 10²¹ V/m² where it is small."]}, "run_times": {"this_property": ["r²SCAN single point with electric field gradients (5 atoms, 4,000 k-points): 18 s on 16 vCPUs (AMD EPYC).", "r²SCAN single point with electric field gradients (5 atoms, 1,600 k-points): 23 s on 4 vCPUs (AMD EPYC).", "r²SCAN single point (5 atoms, 800 k-points): 22 s on 4 vCPUs (AMD EPYC).", "Together these used 7.8 vCPU-minutes."]}}